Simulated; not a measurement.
{"formula": "La2PdS3", "space_group": "C2/c", "property": "electric field gradients and quadrupole couplings", "method": {"name": "r²SCAN+rVV10", "program": "dft", "known_error": "In our tests on 74 crystals, 83 quadrupole couplings of various elements lay typically 10% from the measured ones, and within 25% four times in five, though small ones can be far off."}, "notes": ["The gradients are for atoms at rest. Vzz is the tensor's principal value of largest size. A coupling is the size of eQVzz/h, for the isotope's tabulated quadrupole moment Q (Stone, IAEA, INDC(NDS)-0833, 2021). A site's number counts its element's sites in the structure's order.", "The remaining notes are on the crystal's structure and ground state.", "The gap in r²SCAN+rVV10 is typically 20 to 30% too narrow, by our tests."], "values": {"sites": {"La": {"Vzz_1e21_V_per_m2": 7.74, "asymmetry": 0.51, "Vzz_axis": "at 65° to its shortest bond (to S)", "isotope": "139La", "quadrupole_coupling_size_MHz": 38.6, "highest_NQR_line_MHz": 8.04}, "Pd": {"Vzz_1e21_V_per_m2": null}, "S1": {"Vzz_1e21_V_per_m2": 1.52, "asymmetry": 0.63, "isotope": "33S", "quadrupole_coupling_size_MHz": 2.56, "highest_NQR_line_MHz": 1.36}, "S2": {"Vzz_1e21_V_per_m2": 5.11, "asymmetry": 0.06, "isotope": "33S", "quadrupole_coupling_size_MHz": 8.58, "highest_NQR_line_MHz": 4.29}}}, "structure": {"cell": {"a": 12.976, "b": 7.177, "c": 7.251, "beta": 116.77}, "sites": [["La", "8f", 0.1434, 0.1957, 0.1595], ["Pd", "4e", 0, 0.507, 0.25], ["S", "4e", 0, 0.9447, 0.25], ["S", "8f", 0.1988, 0.4939, 0.4598]], "relaxed_in": "r²SCAN+rVV10", "starting_structure": "a calculated one from the Alexandria database"}, "ground_state": {"method": "r²SCAN+rVV10", "program": "dft", "energy_above_hull_meV_per_atom": 92, "magnetic_order": "none"}, "notes_on_the_results": {"notes": ["In 10²¹ V/m², Vzz comes out as −14.8 (asymmetry 0.05) at Pd. That isn't given as a value, since it's what is left of large parts that cancel, on which our codes have disagreed."]}, "run_times": {"this_property": ["r²SCAN+rVV10 single point with electric field gradients (12 atoms, 120 k-points): 9 s on 16 vCPUs (AMD EPYC)."]}}